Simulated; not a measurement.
{"material": "amorphous SiO₂/largely crystalline HfO₂ with an oxide layer of 75% Ti and 25% Pm", "family": "dipole layers between amorphous silica and largely crystalline hafnia", "design": {"dopant": "Ti", "codopant": "Pm", "share": 25}, "added_cations_1e14_per_cm2": {"Pm": 1.81, "Ti": 5.44}, "method": "Learned potentials made this structure. NEP89 quenched the two films, and PET-MAD relaxed them, and then, with every mass set to 25 u, melted the middle of the stack at 5000 K, held it at 3200 K for 4.5 ps, cooled it to 1400 K in 9 ps and then to 100 K, and relaxed it. r²SCAN in our DFT code at 500 eV (PAW, Γ point, dipole correction) then relaxed it for up to 12 steps, towards 0.12 eV/Å. Atoms tagged 0 stayed where the potentials put them, and those tagged 2 moved as one body. The undoped stacks' and crystalline oxides' values were calculated beforehand in our DFT code, with the same PAW files. A threshold shift is the vacuum step of a blank, which is the same stack with a layer of HfO₂, less this stack's. The learned potential is poor for open 4f shells, so it melted La in place of Pm, and only the DFT relaxation tells the two apart. There Pm is trivalent, with its 4f electrons held in the core, so their levels are left out of the gap.", "check_against_measurements": "This method missed its check: for six elements, differences between mean shifts were 0.32 V off, where 0.25 was allowed and predicting no change gives 0.44. That supports a large change's direction, and not its size. The other quantities are unchecked. No measured shift was compared for Pm. Measured with Ti alone, in other stacks: about +0.25 V for 1 nm of its oxide (Maeng et al., Applied Physics Letters 96, 082905, 2010).", "limits": "There is no silicon channel, gate metal or fixed charge, and the layer was put at the interface by hand. The potentials have no explicit long-range electrostatics. PET-MAD's energies favour large dipoles more than r²SCAN's do, so it probably exaggerates differences between layers. The slab's free faces can set its gap. The melt's height is fixed by an assumed volume for each oxide, which the added thickness mostly repeats.", "note": "This is one small glass. Its step scatters from glass to glass by 0.6 to 1.2 V, depending on the layer, so only the mean of many is a prediction. A state's shares are as our DFT code divides it among the atoms, and another division would give other shares.", "caution": "Some of these results are doubtful; see the notes after them.", "zero_of_the_shifts": "The blank only adds HfO₂ to HfO₂, which should shift nothing, yet its vacuum step lies 0.26 ± 0.05 V from that of the stack with no layer, for an unknown cause. So the zero of these shifts is unsure by about that much, and those from the blank were mostly more negative than the measured ones. This layer's mean shift is negative from the blank and positive from the stack with no layer, so the calculation doesn't show which way it moves a threshold.", "threshold_shift_of_all_cells_V": {"mean": -0.133, "standard_error": 0.073, "cells": 127, "mean_from_the_stack_with_no_layer": 0.135}, "r2SCAN": {"vacuum_step_hafnia_less_silica_eV": -0.825, "slab_gap_eV": 2.615, "highest_filled_state_shares": {"O": 0.93, "Si": 0.0, "Hf": 0.07, "Ti": 0.0, "Pm": 0.0}, "lowest_empty_state_shares": {"O": 0.21, "Si": 0.0, "Hf": 0.02, "Ti": 0.76, "Pm": 0.01}, "threshold_shift_V": -1.036, "largest_force_left_eV_per_angstrom": 0.328, "dopants": {"Pm": {"effective_coordination_number": 6.27, "oxygen_bond_angstrom": 2.414, "share_of_its_oxygens_on_Si": 0.42, "share_of_its_oxygens_on_Hf": 0.33}, "Ti": {"effective_coordination_number": 4.36, "oxygen_bond_angstrom": 1.857, "share_of_its_oxygens_on_Si": 0.42, "share_of_its_oxygens_on_Hf": 0.5}}, "Si_O_Si_bridges": 41, "oxygens_on_one_Si": 14, "O_O_bonds": 0}, "structure_from_the_learned_potentials": {"cell_angstrom": [10.5, 10.5, 29.0], "elements": "O O O O Si O Si O O O O O Si O O Si Si Si O Si Si O O O Si O Si O O Si O O O Si O O O O O Si Si O O Si O O O O O Si Si O O O O O O Si Si O Si O O O Si Si O O Si O O Si O Hf Hf O O O O O O O O O O O O Hf O O Hf Hf O O O Hf Hf O O Hf O Hf Hf O Hf Hf Hf Hf O O Hf O Hf O O O O O O O O O O Hf O O O O Hf Hf Hf Hf O O O O Hf O Hf O O Hf O O Ti O O O O O Ti Pm O O O O Ti Ti O O O O Pm Ti Ti O O", "tags": "01001111001000010100011011110001001000001110110010001011111100011010110121211222221112211222122211121112112111222212111121112122211212222221211111111111111111111111111", "positions_angstrom": [[7.958, 3.794, 7.704], [6.057, 8.699, 10.228], [5.118, 6.359, 5.404], [9.864, 5.05, 6.154], [2.902, 9.714, 9.592], [0.826, 2.832, 9.85], [3.276, 4.502, 11.051], [6.933, 2.121, 12.146], [9.252, 0.925, 7.856], [0.346, 1.408, 5.723], [4.785, 4.184, 11.621], [6.62, 9.999, 7.718], [1.799, 3.466, 8.667], [5.679, 4.941, 7.493], [5.818, 0.955, 5.545], [0.592, 10.171, 16.972], [1.825, 1.175, 6.4], [5.869, 8.59, 11.897], [1.164, 7.209, 6.611], [4.845, 2.131, 6.096], [5.746, 4.946, 5.86], [6.608, 3.249, 9.755], [0.187, 4.633, 15.155], [1.703, 10.051, 6.406], [0.899, 1.323, 10.484], [4.677, 7.488, 12.25], [7.795, 1.562, 13.646], [5.586, 9.873, 12.824], [5.318, 7.782, 7.734], [0.31, 5.913, 7.185], [3.46, 8.271, 6.059], [2.281, 4.162, 12.281], [8.858, 8.914, 8.885], [5.643, 9.071, 8.667], [2.953, 8.793, 10.903], [2.117, 8.838, 8.484], [7.311, 4.863, 5.396], [4.976, 3.59, 5.344], [1.847, 2.175, 7.688], [2.095, 8.552, 6.886], [9.426, 7.505, 9.461], [9.675, 6.603, 12.533], [7.758, 0.788, 9.981], [9.296, 1.217, 6.226], [5.483, 3.959, 14.289], [3.119, 3.802, 9.561], [4.357, 10.012, 8.985], [9.771, 6.56, 8.211], [8.312, 6.672, 10.299], [6.4, 3.652, 8.177], [5.002, 7.804, 6.134], [8.697, 2.614, 5.65], [5.56, 2.13, 18.135], [8.28, 0.032, 5.677], [10.285, 0.242, 10.074], [9.014, 3.018, 10.958], [3.223, 6.083, 10.635], [8.97, 0.042, 9.169], [7.657, 2.296, 10.605], [7.23, 9.037, 18.767], [6.719, 10.214, 6.081], [3.318, 1.574, 5.822], [5.481, 2.404, 7.606], [0.103, 9.091, 12.859], [0.373, 7.694, 12.101], [8.514, 4.124, 6.208], [2.295, 0.636, 10.027], [6.064, 8.851, 5.456], [8.12, 6.597, 11.907], [8.71, 0.245, 13.629], [1.253, 4.799, 7.918], [3.199, 7.368, 11.602], [6.237, 2.44, 21.832], [9.027, 9.676, 19.49], [7.701, 2.437, 23.225], [9.752, 7.768, 19.956], [2.345, 3.824, 19.541], [0.984, 5.94, 21.836], [0.984, 9.444, 21.832], [0.986, 2.443, 21.842], [8.959, 9.453, 21.634], [3.748, 7.694, 23.591], [4.237, 1.922, 15.621], [7.722, 0.911, 19.243], [10.265, 4.208, 20.042], [6.554, 4.185, 23.654], [3.711, 9.454, 21.636], [3.977, 2.546, 19.529], [5.339, 4.398, 16.87], [3.746, 4.192, 23.602], [5.124, 7.688, 22.126], [7.706, 5.937, 23.224], [2.335, 6.476, 15.781], [1.309, 7.693, 23.644], [8.962, 2.441, 21.643], [5.118, 0.69, 22.124], [7.193, 8.283, 16.83], [4.277, 9.279, 18.322], [5.517, 7.279, 16.838], [10.368, 0.693, 22.127], [7.567, 2.697, 16.593], [5.94, 0.084, 18.46], [9.216, 5.895, 19.3], [6.559, 7.688, 23.65], [3.016, 5.94, 19.734], [5.812, 5.815, 18.437], [7.706, 9.442, 23.221], [0.753, 2.492, 19.227], [0.037, 6.026, 17.795], [10.282, 7.626, 15.251], [2.456, 5.94, 23.221], [6.233, 9.439, 21.836], [2.455, 2.441, 23.23], [8.994, 4.192, 23.598], [9.68, 9.586, 17.565], [1.302, 0.69, 23.653], [8.677, 2.865, 13.918], [7.758, 6.644, 17.954], [10.336, 0.727, 19.984], [7.475, 4.588, 19.231], [8.993, 0.689, 23.599], [0.413, 10.19, 15.304], [2.248, 7.767, 19.819], [3.5, 7.887, 16.83], [6.551, 0.69, 23.65], [1.781, 3.565, 16.933], [3.744, 0.693, 23.598], [1.305, 4.194, 23.656], [10.371, 7.693, 22.122], [7.834, 2.776, 18.501], [2.886, 9.647, 19.616], [10.37, 4.19, 22.13], [4.858, 4.33, 19.932], [8.961, 5.943, 21.638], [8.998, 7.694, 23.592], [3.713, 5.938, 21.638], [2.455, 9.445, 23.22], [3.711, 2.445, 21.644], [5.118, 4.186, 22.129], [1.126, 2.276, 14.61], [6.235, 5.936, 21.839], [4.836, 0.09, 14.623], [9.744, 3.065, 17.881], [1.849, 9.283, 17.52], [0.322, 2.982, 16.248], [7.468, 5.215, 12.403], [2.391, 1.175, 19.37], [3.671, 6.056, 17.936], [0.729, 1.252, 17.295], [1.848, 7.152, 12.518], [5.82, 2.851, 16.101], [10.334, 3.801, 12.659], [4.766, 0.632, 20.068], [5.023, 7.03, 19.873], [3.976, 8.963, 15.311], [2.957, 0.399, 13.695], [9.48, 9.148, 14.432], [6.18, 3.926, 12.682], [6.47, 1.433, 14.546], [7.28, 7.887, 12.364], [0.179, 7.771, 10.48], [0.811, 1.479, 12.101], [3.1, 4.095, 15.028], [1.272, 0.659, 13.74], [0.527, 6.235, 16.066], [7.923, 8.52, 15.022], [6.138, 10.104, 16.528]]}, "structure_after_r2SCAN": {"cell_angstrom": [10.5, 10.5, 29.0], "elements": "O O O O Si O Si O O O O O Si O O Si Si Si O Si Si O O O Si O Si O O Si O O O Si O O O O O Si Si O O Si O O O O O Si Si O O O O O O Si Si O Si O O O Si Si O O Si O O Si O Hf Hf O O O O O O O O O O O O Hf O O Hf Hf O O O Hf Hf O O Hf O Hf Hf O Hf Hf Hf Hf O O Hf O Hf O O O O O O O O O O Hf O O O O Hf Hf Hf Hf O O O O Hf O Hf O O Hf O O Ti O O O O O Ti Pm O O O O Ti Ti O O O O Pm Ti Ti O O", "tags": "01001111001000010100011011110001001000001110110010001011111100011010110121211222221112211222122211121112112111222212111121112122211212222221211111111111111111111111111", "positions_angstrom": [[7.958, 3.794, 7.704], [6.072, 8.676, 10.194], [5.118, 6.359, 5.404], [9.864, 5.05, 6.154], [2.892, 9.749, 9.576], [0.832, 2.853, 9.836], [3.242, 4.638, 10.925], [7.089, 2.308, 12.158], [9.252, 0.925, 7.856], [0.346, 1.408, 5.723], [4.737, 4.247, 11.461], [6.62, 9.999, 7.718], [1.799, 3.466, 8.667], [5.679, 4.941, 7.493], [5.818, 0.955, 5.545], [0.491, 10.392, 16.462], [1.825, 1.175, 6.4], [5.877, 8.578, 11.853], [1.164, 7.209, 6.611], [4.845, 2.131, 6.096], [5.746, 4.946, 5.86], [6.614, 3.269, 9.75], [0.041, 4.852, 14.767], [1.703, 10.051, 6.406], [0.903, 1.331, 10.424], [4.61, 7.567, 12.244], [7.864, 1.752, 13.643], [5.704, 9.936, 12.685], [5.318, 7.782, 7.734], [0.31, 5.913, 7.185], [3.46, 8.271, 6.059], [2.178, 4.316, 12.082], [8.858, 8.914, 8.885], [5.643, 9.071, 8.667], [2.884, 8.905, 10.932], [2.117, 8.838, 8.484], [7.311, 4.863, 5.396], [4.976, 3.59, 5.344], [1.847, 2.175, 7.688], [2.095, 8.552, 6.886], [9.372, 7.475, 9.437], [9.644, 6.326, 12.369], [7.819, 0.856, 10.008], [9.296, 1.217, 6.226], [5.113, 4.228, 14.165], [3.132, 3.872, 9.479], [4.357, 10.012, 8.985], [9.771, 6.56, 8.211], [8.225, 6.638, 10.226], [6.4, 3.652, 8.177], [5.002, 7.804, 6.134], [8.697, 2.614, 5.65], [5.566, 2.349, 17.772], [8.28, 0.032, 5.677], [10.332, 0.216, 10.016], [9.074, 3.156, 10.873], [3.201, 6.225, 10.546], [8.975, 0.043, 9.174], [7.731, 2.394, 10.583], [7.133, 9.24, 18.303], [6.719, 10.214, 6.081], [3.318, 1.574, 5.822], [5.481, 2.404, 7.606], [-0.382, 8.902, 12.504], [0.252, 7.533, 11.989], [8.514, 4.124, 6.208], [2.315, 0.698, 9.968], [6.064, 8.851, 5.456], [8.048, 6.474, 11.83], [8.504, 0.309, 13.522], [1.253, 4.799, 7.918], [3.134, 7.464, 11.585], [6.09, 2.74, 21.303], [8.94, 9.967, 18.954], [7.554, 2.738, 22.696], [9.613, 8.055, 19.462], [2.178, 4.137, 19.128], [0.836, 6.241, 21.307], [0.837, 9.745, 21.303], [0.839, 2.744, 21.313], [8.812, 9.754, 21.106], [3.601, 7.994, 23.062], [4.127, 1.928, 15.479], [7.604, 1.122, 18.779], [10.082, 4.475, 19.494], [6.407, 4.486, 23.125], [3.564, 9.755, 21.107], [3.822, 2.866, 18.99], [4.496, 4.42, 16.715], [3.599, 4.492, 23.073], [4.977, 7.989, 21.597], [7.559, 6.238, 22.695], [2.245, 6.6, 15.46], [1.162, 7.993, 23.115], [8.815, 2.742, 21.114], [4.971, 0.991, 21.595], [6.993, 8.38, 16.421], [4.142, 9.503, 17.888], [5.298, 7.395, 16.388], [10.221, 0.994, 21.598], [7.198, 3.634, 16.345], [5.842, 0.262, 18.057], [8.998, 6.184, 18.895], [6.412, 7.989, 23.121], [2.574, 6.224, 19.349], [5.546, 6.092, 18.16], [7.559, 9.742, 22.692], [0.632, 2.832, 18.59], [-0.038, 6.302, 17.498], [10.326, 7.83, 14.978], [2.309, 6.241, 22.692], [6.086, 9.74, 21.307], [2.308, 2.742, 22.701], [8.846, 4.493, 23.069], [9.552, 9.822, 16.978], [1.155, 0.991, 23.124], [9.039, 2.755, 14.128], [7.551, 6.802, 17.552], [10.26, 0.975, 19.434], [7.274, 4.866, 18.988], [8.846, 0.99, 23.07], [0.54, 10.331, 14.792], [2.035, 8.124, 19.433], [3.34, 8.145, 16.42], [6.404, 0.991, 23.121], [1.297, 3.814, 16.737], [3.597, 0.994, 23.069], [1.158, 4.495, 23.127], [10.224, 7.994, 21.594], [7.581, 3.1, 18.196], [2.717, 9.984, 19.117], [10.223, 4.49, 21.601], [4.701, 4.625, 19.477], [8.814, 6.244, 21.11], [8.851, 7.995, 23.063], [3.566, 6.239, 21.109], [2.308, 9.746, 22.691], [3.564, 2.746, 21.115], [4.971, 4.487, 21.6], [1.305, 2.666, 14.329], [6.088, 6.237, 21.31], [4.855, 0.29, 14.372], [9.417, 3.148, 17.369], [1.726, 9.559, 17.121], [-0.106, 3.167, 15.764], [7.338, 5.135, 12.366], [2.266, 1.528, 18.757], [3.429, 6.456, 17.685], [0.539, 1.481, 16.708], [1.766, 7.222, 12.484], [5.519, 3.139, 15.883], [10.459, 3.86, 12.499], [4.578, 0.929, 19.548], [5.035, 7.422, 19.45], [3.781, 9.237, 14.899], [3.203, 0.842, 13.218], [9.386, 9.262, 14.142], [5.981, 3.945, 12.66], [6.46, 1.856, 14.436], [7.223, 7.761, 12.301], [0.196, 7.585, 10.37], [0.726, 1.525, 12.027], [2.857, 4.344, 15.053], [1.544, 1.028, 13.612], [0.429, 6.397, 15.763], [7.902, 8.45, 14.71], [6.056, 10.256, 16.113]]}, "notes_on_the_results": {"known_limit": "Where our DFT code holds a lanthanide's 4f shell in the core, it uses pslibrary's PAW files with an added f projector. That projector was set by agreement with VASP, so a repeat in VASP isn't wholly independent. "}, "run_times": ["melt and quench of 2 cells with the learned potential PET-MAD, 64 runs (167 atoms): 2,032 to 8,424 s each on 4 vCPUs (AMD EPYC, Intel Xeon).", "r²SCAN relaxation in our DFT code, 128 runs (167 atoms): 123 to 1,285 s each on 16 vCPUs (AMD EPYC, Intel Xeon).", "HSE06 single point in our DFT code, 4 runs (167 atoms): 502 to 1,219 s each on 16 vCPUs (AMD EPYC, Intel Xeon)."]}